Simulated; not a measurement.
{"formula": "TiPd6Au", "space_group": "P4/mmm", "property": "relaxed structure and formation energy", "method": {"name": "r²SCAN", "program": "dft", "known_error": "On alloys and other crystals with few anions or none in our tests, it missed measured formation enthalpies by 0.05 eV per atom and volumes by 1.5% on average. Its competing phases and elements may have used any of our builds. Put on one zero, their energies agreed within 0.13 meV per atom in nine of ten, but about one magnetic run in fifty ended in another state."}, "notes": ["A learned potential took the relaxation's first steps, and DFT finished it. No distortion of lower symmetry was looked for, except any that an order of spins or orbitals brings, so the crystal may be unstable against one.", "The values with spin–orbit coupling rest on a further run, with no atom moved. All the others leave it out.", "The hull is built from a list of measured and predicted phases of these elements, in the same method. Most of those were relaxed by a learned potential and then loosely by DFT, which in a few left the potential's cell as it was.", "In our tests the cohesive energies of 22 transition metals missed by 0.4 eV per atom on average, and a compound carries its elements' errors in proportion.", "The states at the Fermi level are averaged over about 0.1 eV.", "A label such as Pd1 counts that element's sites, in the structure's order.", "The formation energy is relative to ω-Ti (lower in r²SCAN than its usual form), fcc Pd (ferromagnetic in r²SCAN, unlike the real metal; the moments lower that metal by about 10 meV per Pd atom) and fcc Au.", "Our list of phases has no other structure of this formula, so none was compared."], "structure": {"cell": {"a": 5.597, "c": 3.874}, "sites": [["Ti", "1a", 0, 0, 0], ["Pd", "2f", 0, 0.5, 0], ["Pd", "4k", 0.2425, 0.2425, 0.5], ["Au", "1c", 0.5, 0.5, 0]], "relaxed_in": "r²SCAN", "before_relaxation": {"source": "a calculated one from the Alexandria database", "space_group": "P4/mmm", "cell": {"a": 5.652, "c": 3.905}, "sites": [["Ti", "1a", 0, 0, 0], ["Pd", "2f", 0, 0.5, 0], ["Pd", "4k", 0.2425, 0.2425, 0.5], ["Au", "1c", 0.5, 0.5, 0]]}}, "values": {"formation_energy_eV_per_atom": -0.393, "energy_above_hull_meV_per_atom": 5, "cohesive_energy_eV_per_atom": 4.48, "band_gap_eV": 0.0, "states_at_fermi_level_per_eV_per_atom": 0.66, "unenhanced_sommerfeld_coefficient_mJ_per_K2_per_mol_of_atoms": 1.56, "density_g_per_cm3": 12.09, "volume_Å3_per_atom": 15.17, "magnetic_order": "none", "formation_energy_with_spin_orbit_eV_per_atom": -0.394, "band_gap_with_spin_orbit_eV": 0.0, "states_at_fermi_level_with_spin_orbit_per_eV_per_atom": 0.65, "dimensions_of_bonding": 3, "is_polar": false, "nearest_neighbours_Å": {"Pd–Pd": 2.71, "Ti–Pd": 2.73, "Pd–Au": 2.8}, "neighbours": {"Ti": "12 Pd (8 at 2.73 and 4 at 2.80 Å) [cuboctahedron]", "Pd1": "8 Pd at 2.77 Å, 2 Ti at 2.80 Å and 2 Au at 2.80 Å [cuboctahedron]", "Pd2": "8 Pd (2 at 2.71, 4 at 2.77 and 2 at 2.88 Å), 2 Ti at 2.73 Å and 2 Au at 2.81 Å [cuboctahedron]", "Au": "12 Pd (4 at 2.80 and 8 at 2.81 Å) [cuboctahedron]"}, "shortest_distances_of_other_pairs_Å": {"Ti–Ti": 3.87, "Au–Au": 3.87, "Ti–Au": 3.96}, "lowest_mixture_of_other_formulas": [{"formula": "TiPd6Au2", "space_group": "P4_2/mnm", "share_of_atoms": 0.469, "formation_energy_eV_per_atom": -0.37, "structure_is_by_analogy": true}, {"formula": "TiPd8", "space_group": "I4/mmm", "share_of_atoms": 0.281, "formation_energy_eV_per_atom": -0.357, "structure_is_by_analogy": true}, {"formula": "Ti2Pd9Au", "space_group": "P4/mmm", "share_of_atoms": 0.25, "formation_energy_eV_per_atom": -0.499, "structure_is_from": "Alexandria"}], "energy_above_that_mixture_meV_per_atom": 5}, "notes_on_the_results": {"notes": ["The relaxed crystal is itself among the listed phases, one from Alexandria.", "No lower state came from starting with parallel spins."]}, "run_times": {"relaxation_and_ground_state": ["The learned potential PET-MAD, first guess at the structure, which DFT may not use (8 atoms): 9 s on 4 vCPUs (AMD EPYC).", "r²SCAN single point, 5 runs (8 atoms): from 8 s (72 k-points, spin-polarised) to 16 s (784 k-points) on 4 vCPUs (AMD EPYC), summing to 55 s.", "r²SCAN relaxation (8 atoms, 300 k-points, 5 steps): 19 s on 4 vCPUs (AMD EPYC).", "r²SCAN single point with band energies (8 atoms, 350 k-points, bands at 194 k-points): 18 s on 4 vCPUs (AMD EPYC).", "r²SCAN single point with density of states (8 atoms, 250 k-points, 2,000-point k-mesh for the density of states): 19 s on 4 vCPUs (AMD EPYC).", "r²SCAN+SOC single point with density of states (8 atoms, 250 k-points, 2,000-point k-mesh for the density of states): 31 s on 16 vCPUs (AMD EPYC).", "Together these used 16 vCPU-minutes."]}}